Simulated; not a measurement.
{"formula": "MgGeTe2", "space_group": "R-3m", "property": "point defect", "of": {"defect": "Sm on Ge's site"}, "method": {"name": "HSE06 supercell at one k-point, with the atoms held where r²SCAN+rVV10 left them after a search in PBEsol, and corrected for its size, with the 4f electrons of Sm held in the core, as many as Sm³⁺ has", "program": "VASP 6.6.1, with our DFT code for the band gap and the permittivities, and pydefect 0.10.1 for the correction", "known_error": "This sort of defect wasn't checked systematically, but donors' levels deeper than 0.1 eV were 0.3 eV from measured ones on average, and anion vacancies' 0.5 eV; any level at which the 4f shell of Sm gains or loses an electron is missing, and so is any charge that needs one."}, "notes": ["Charges from +1 to −1 were calculated, in a supercell of 48 atoms whose images lie 11.1 Å apart. There, at one mean-value k-point, away from Γ, VASP relaxed ten defect structures with PBEsol, and then, with r²SCAN+rVV10, the best at each charge that the defect held. A relaxation stops, often at its first step in the second functional, once it is predicted to gain under 4 meV more in the first or 8 meV in the second, and that gain is counted. One that runs out of steps may have up to 50 meV left. The size correction (after Kumagai and Oba) uses a static permittivity of 61 to over 200 by axis.", "Only the nearest neighbours are listed, so longer bonds may be left out.", "A shallow level's depth isn't the hybrid's own, since the model takes its mass and permittivity from the study in r²SCAN."], "caution": "Some of these results are doubtful; see the notes after them.", "values": {"host_band_gap_eV": 0.63, "stable_charges": [1, 0], "transition_levels": [{"charges": "+1/0", "above_valence_band_eV": 0.63, "below_conduction_band_eV": 0.0, "kind": "shallow donor"}]}, "structure": {"cell": {"a": 4.226, "c": 20.531}, "sites": [["Mg", "3a", 0, 0, 0], ["Ge", "3b", 0, 0, 0.5], ["Te", "6c", 0, 0, 0.2508]], "relaxed_in": "r²SCAN+rVV10", "starting_structure": "a calculated one from the Alexandria database"}, "ground_state": {"method": "r²SCAN+rVV10", "program": "our DFT code", "energy_above_hull_meV_per_atom": 80, "magnetic_order": "none"}, "notes_on_the_results": {"notes": ["VASP then ran HSE06 on two of the defect's structures and on the perfect cell, with the atoms held. Those are the states that were stable in r²SCAN or might become so, and the hybrid hasn't tested any other charge. The valence-band top is the perfect cell's highest level, moved by r²SCAN's step from its k-point to the true top, and the gap of 0.6 eV is HSE06's by our DFT code. These values leave out spin–orbit coupling, which narrows the ground state's gap by 0.07 eV.", "As the Fermi level rises through the gap, the defect's charge goes from +1 to 0. (+1/0) is shallow: no deeper state of its electron was found, and a hydrogen-like model with a calculated band mass of 0.21 free-electron masses binds it by under 0.01 eV. No negative state was found to be stable in the gap.", "Counting from the valence-band top, the study from r²SCAN+rVV10's energies, in the same gap, has (+1/0) shallow, under 0.01 eV from the conduction-band bottom by a hydrogen-like model.", "At a charge of +1, it has 6 Te at 3.10 Å, where Ge had 6 Te at 2.99 Å.", "In HSE06 some of the charge is in a band at a charge of 0, so that state is left out.", "The 4f electrons of Sm are held in the core, so any band edge, level or trapping that they would bring is left out. At a charge of −1 the extra electrons spread widely from each of the search's usual starting structures that settled in PBEsol, whose conduction band lies too low. So four distorted starting structures were relaxed again at a k-point where that band lies 0.73 eV higher. None gave a settled structure with those electrons localised in the gap. A DX centre isn't ruled out.", "These further numbers aren't settled. A state at a charge of 0 isn't counted, since some of the charge is in a band. If it is counted, then by HSE06's own states, at +1 and 0, (+1/0) lies 0.08 eV inside the conduction band. The energy of so spread an electron depends on the cell. At its one k-point, the perfect crystal's lowest empty level lies 0.07 eV above the conduction-band bottom, and the electron gains up to 0.10 eV by exchange with itself.", "The remaining notes are on the crystal's structure and ground state.", "In r²SCAN+rVV10, a gap as narrow as this crystal's is often half the real one, or less."]}, "run_times": {"this_property": ["Our DFT code, r²SCAN single point, 2 runs (4 atoms): 5 s (108 k-points) and 5 s (392 k-points) on 4 vCPUs (AMD EPYC).", "Our DFT code, r²SCAN single point with band energies, 5 runs (4 atoms): from 5 s (242 k-points, bands at 19 k-points) to 9 s (242 k-points, bands at 150 k-points) on 4 vCPUs, summing to 33 s.", "Our DFT code, HSE06 single point with band energies (4 atoms, 196 k-points, bands at 7 k-points): 70 s on 16 vCPUs (Intel Xeon).", "Our DFT code, r²SCAN DFPT Γ-point phonons, permittivity and Born charges with their ground state (4 atoms, 196 k-points, 784-point k-mesh for the density and further k-points of its own for the field's response): 92 s on 4 vCPUs (Intel Xeon).", "Our DFT code, r²SCAN DFPT Γ-point phonons with their ground state (4 atoms, 500 k-points): 17 s on 16 vCPUs (Intel Xeon).", "pydefect, finite-size charge corrections, 10 runs: 2 to 3 s each on 4 vCPUs (AMD EPYC), summing to 24 s.", "Its runs, timed or not, include those on the perfect crystal, and the semilocal search for the defect's structures."]}}